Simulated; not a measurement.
{"material": "amorphous SiO₂/largely crystalline HfO₂ with an oxide layer of 50% Ba and 50% Yb", "family": "dipole layers between amorphous silica and largely crystalline hafnia", "design": {"dopant": "Ba", "codopant": "Yb", "share": 50}, "added_cations_1e14_per_cm2": {"Ba": 3.63, "Yb": 3.63}, "method": "Learned potentials made this structure. NEP89 quenched the two films, and PET-MAD relaxed them, and then, with every mass set to 25 u, melted the middle of the stack at 5000 K, held it at 3200 K for 4.5 ps, cooled it to 1400 K in 9 ps and then to 100 K, and relaxed it. r²SCAN in VASP at 420 eV (PAW, Γ point, dipole correction) then relaxed it for up to 12 steps, towards 0.12 eV/Å. Atoms tagged 0 stayed where the potentials put them, and those tagged 2 moved as one body. A threshold shift is the vacuum step of a blank, which is the same stack with a layer of HfO₂, less this stack's. The learned potential is poor for open 4f shells, so it melted Lu in place of Yb, and only the DFT relaxation tells the two apart. There Yb is trivalent, with its 4f electrons held in the core, so their levels are left out of the gap. Our DFT code has no PAW file of Eu, Gd or Yb with 4f in the core, so VASP calculated these cells. The undoped ones are our DFT code's.", "check_against_measurements": "This method missed its check: for six elements, differences between mean shifts were 0.32 V off, where 0.25 was allowed and predicting no change gives 0.44. That supports a large change's direction, and not its size. The other quantities are unchecked. No measured shift was compared for Ba. No measured shift was compared for Yb.", "limits": "There is no silicon channel, gate metal or fixed charge, and the layer was put at the interface by hand. The potentials have no explicit long-range electrostatics. PET-MAD's energies favour large dipoles more than r²SCAN's do, so it probably exaggerates differences between layers. The slab's free faces can set its gap. The melt's height is fixed by an assumed volume for each oxide, which the added thickness mostly repeats.", "note": "This is one small glass. Its step scatters from glass to glass by 0.6 to 1.2 V, depending on the layer, so only the mean of many is a prediction. A state's shares are of its weight inside VASP's PAW spheres, and another division would give other shares.", "zero_of_the_shifts": "The blank only adds HfO₂ to HfO₂, which should shift nothing, yet its vacuum step lies 0.26 ± 0.05 V from that of the stack with no layer, for an unknown cause. So the zero of these shifts is unsure by about that much, and those from the blank were mostly more negative than the measured ones.", "threshold_shift_of_all_cells_V": {"mean": -0.922, "standard_error": 0.08, "cells": 127, "mean_from_the_stack_with_no_layer": -0.654}, "r2SCAN": {"vacuum_step_hafnia_less_silica_eV": -1.274, "slab_gap_eV": 4.008, "highest_filled_state_shares": {"Si": 0.0, "O": 0.85, "Hf": 0.02, "Ba": 0.03, "Yb": 0.1}, "lowest_empty_state_shares": {"Si": 0.0, "O": 0.15, "Hf": 0.84, "Ba": 0.0, "Yb": 0.01}, "threshold_shift_V": -1.128, "largest_force_left_eV_per_angstrom": 0.575, "dopants": {"Ba": {"effective_coordination_number": 5.52, "oxygen_bond_angstrom": 2.706, "share_of_its_oxygens_on_Si": 0.57, "share_of_its_oxygens_on_Hf": 0.38}, "Yb": {"effective_coordination_number": 5.09, "oxygen_bond_angstrom": 2.207, "share_of_its_oxygens_on_Si": 0.44, "share_of_its_oxygens_on_Hf": 0.44}}, "Si_O_Si_bridges": 43, "oxygens_on_one_Si": 10, "O_O_bonds": 0}, "structure_from_the_learned_potentials": {"cell_angstrom": [10.5, 10.5, 29.0], "elements": "Si O O O O O Si Si Si O O Si O O O O Si O Si O O Si Si O O O Si O O Si O O Si Si O Si O Si O O Si Si Si O O O O O Si O O O O O O O O O Si O O O Si O Si O Si O O O Si O Hf Hf Hf O O O O O O O O O O O O Hf Hf Hf O O Hf Hf Hf O Hf Hf O Hf Hf O O O O O Hf O O O Hf Hf O Hf O O O Hf O Hf O O O O O O O O Hf O O O O O O Hf Hf Hf O Hf O O O O O Ba Ba O O Yb O Yb Ba O Yb O Ba Yb O O O O", "tags": "111000101110100101011000000101000111100011001001010100101011011010010101222211222112211111121122212121211122111121112212211112222212212122211122111111111111111111", "positions_angstrom": [[9.059, 5.814, 11.075], [8.909, 4.995, 9.702], [4.346, 10.131, 9.718], [1.648, 9.165, 5.512], [3.771, 7.743, 5.134], [7.476, 1.032, 5.775], [8.351, 0.845, 15.848], [8.667, 5.42, 8.188], [6.632, 4.398, 12.619], [6.743, 0.831, 16.203], [6.238, 3.61, 11.19], [5.131, 8.196, 5.921], [0.059, 10.006, 12.507], [7.151, 5.95, 8.068], [3.136, 3.356, 7.077], [8.587, 7.339, 10.865], [9.757, 3.975, 6.166], [8.112, 5.117, 12.205], [4.71, 3.02, 7.049], [3.897, 2.468, 10.884], [1.697, 4.354, 9.287], [0.182, 9.459, 6.128], [2.316, 7.725, 5.83], [6.136, 0.165, 7.797], [9.752, 8.157, 5.79], [8.655, 4.036, 7.354], [6.038, 0.501, 6.237], [1.819, 9.384, 10.373], [9.465, 2.635, 5.36], [1.572, 4.805, 10.881], [4.958, 1.707, 6.111], [1.26, 6.576, 5.411], [10.224, 6.617, 5.975], [3.433, 9.094, 10.559], [3.323, 2.391, 13.56], [5.38, 2.59, 10.223], [5.36, 5.189, 13.18], [5.891, 5.716, 7.079], [1.317, 1.88, 8.379], [0.708, 3.971, 6.883], [5.932, 10.378, 9.389], [2.796, 2.37, 12.073], [0.189, 0.71, 8.537], [9.818, 6.382, 7.547], [6.059, 7.491, 11.918], [0.458, 9.828, 7.704], [9.933, 0.17, 5.412], [6.269, 1.228, 10.248], [9.016, 1.282, 6.128], [8.765, 0.192, 14.352], [6.062, 6.858, 5.905], [10.399, 0.562, 10.129], [9.345, 1.273, 7.749], [4.539, 5.926, 7.971], [3.658, 7.654, 9.81], [2.402, 7.455, 7.44], [7.994, 9.218, 12.47], [9.585, 5.311, 5.237], [0.937, 10.43, 11.207], [2.776, 5.664, 11.406], [4.741, 8.423, 7.492], [1.975, 0.934, 11.93], [9.303, 9.427, 13.396], [5.104, 2.772, 8.593], [7.278, 8.278, 11.31], [5.697, 9.625, 5.414], [1.774, 3.389, 7.948], [0.139, 5.52, 11.402], [5.662, 4.224, 6.479], [1.53, 3.378, 11.724], [3.788, 7.325, 8.247], [6.882, 9.207, 10.001], [4.437, 4.414, 23.426], [7.937, 9.667, 23.444], [6.187, 1.75, 22.33], [7.937, 0.635, 22.052], [2.723, 7.266, 20.102], [7.97, 1.764, 18.397], [6.188, 8.372, 23.814], [4.438, 3.161, 21.842], [7.94, 8.416, 21.859], [7.886, 7.247, 18.232], [4.532, 2.163, 18.101], [6.185, 5.562, 23.859], [6.184, 0.316, 23.866], [9.124, 2.289, 15.862], [6.108, 1.98, 20.148], [2.687, 5.908, 18.28], [4.432, 8.637, 19.605], [6.132, 5.907, 18.283], [6.155, 7.278, 20.191], [4.437, 0.634, 22.044], [9.71, 5.993, 18.451], [0.885, 3.446, 19.794], [4.436, 9.668, 23.441], [0.936, 0.635, 22.045], [0.937, 4.416, 23.432], [7.976, 3.321, 19.726], [4.439, 8.414, 21.858], [6.075, 0.882, 18.236], [7.935, 4.414, 23.43], [0.035, 4.329, 14.742], [2.687, 0.318, 23.862], [2.763, 9.776, 19.913], [6.434, 9.739, 19.384], [0.797, 4.682, 18.117], [2.688, 7.004, 22.339], [9.683, 3.122, 23.805], [9.728, 1.991, 20.239], [0.754, 2.162, 18.211], [4.453, 3.418, 19.701], [1.059, 8.637, 19.667], [9.69, 8.375, 23.815], [7.927, 8.459, 19.826], [9.656, 4.547, 20.024], [0.996, 7.248, 18.16], [7.937, 5.89, 22.046], [9.686, 1.753, 22.334], [6.532, 5.627, 16.301], [9.688, 7.005, 22.34], [2.689, 5.563, 23.859], [1.048, 10.106, 18.162], [9.575, 9.709, 19.774], [9.715, 7.233, 20.165], [2.697, 2.025, 20.06], [2.688, 3.123, 23.797], [0.932, 3.162, 21.848], [9.688, 0.318, 23.866], [2.687, 1.751, 22.328], [7.936, 3.162, 21.844], [2.664, 4.564, 19.834], [9.687, 5.563, 23.86], [0.938, 5.887, 22.046], [4.46, 7.242, 18.128], [0.937, 8.413, 21.858], [9.812, 0.725, 18.519], [0.937, 9.669, 23.44], [6.188, 7.005, 22.338], [6.186, 3.12, 23.799], [2.715, 0.836, 18.293], [4.438, 4.736, 18.057], [6.257, 4.513, 19.799], [4.438, 5.887, 22.041], [2.687, 8.375, 23.812], [8.981, 10.272, 16.907], [2.768, 10.043, 14.346], [7.656, 7.98, 15.746], [3.71, 8.993, 12.123], [9.813, 8.174, 14.251], [4.027, 6.822, 12.589], [4.365, 10.11, 17.994], [8.354, 4.42, 15.834], [9.592, 2.718, 12.972], [9.541, 6.18, 16.365], [1.135, 3.32, 16.355], [8.166, 4.53, 18.018], [4.614, 3.74, 15.412], [0.875, 6.367, 15.015], [2.35, 5.201, 16.268], [2.603, 7.326, 14.175], [7.231, 3.546, 13.9], [2.47, 1.605, 16.375]]}, "structure_after_r2SCAN": {"cell_angstrom": [10.5, 10.5, 29.0], "elements": "Si O O O O O Si Si Si O O Si O O O O Si O Si O O Si Si O O O Si O O Si O O Si Si O Si O Si O O Si Si Si O O O O O Si O O O O O O O O O Si O O O Si O Si O Si O O O Si O Hf Hf Hf O O O O O O O O O O O O Hf Hf Hf O O Hf Hf Hf O Hf Hf O Hf Hf O O O O O Hf O O O Hf Hf O Hf O O O Hf O Hf O O O O O O O O Hf O O O O O O Hf Hf Hf O Hf O O O O O Ba Ba O O Yb O Yb Ba O Yb O Ba Yb O O O O", "tags": "111000101110100101011000000101000111100011001001010100101011011010010101222211222112211111121122212121211122111121112212211112222212212122211122111111111111111111", "positions_angstrom": [[9.25, 5.783, 10.97], [9.016, 4.883, 9.658], [4.632, 10.027, 9.869], [1.648, 9.165, 5.512], [3.771, 7.743, 5.134], [7.476, 1.032, 5.775], [8.78, 0.413, 15.394], [8.667, 5.42, 8.188], [6.872, 4.34, 12.43], [7.176, 0.287, 15.693], [6.354, 3.699, 10.978], [5.131, 8.196, 5.921], [0.272, 9.433, 12.07], [7.151, 5.95, 8.068], [3.136, 3.356, 7.077], [8.756, 7.263, 10.579], [9.757, 3.975, 6.166], [8.31, 5.168, 12.147], [4.71, 3.02, 7.049], [4.071, 2.314, 11.033], [1.776, 4.466, 9.165], [0.182, 9.459, 6.128], [2.316, 7.725, 5.83], [6.136, 0.165, 7.797], [9.752, 8.157, 5.79], [8.655, 4.036, 7.354], [6.038, 0.501, 6.237], [2.11, 9.533, 10.114], [9.465, 2.635, 5.36], [1.69, 4.74, 10.781], [4.958, 1.707, 6.111], [1.26, 6.576, 5.411], [10.224, 6.617, 5.975], [3.6, 9.028, 10.571], [3.042, 2.635, 13.554], [5.467, 2.572, 10.195], [5.675, 5.138, 13.113], [5.891, 5.716, 7.079], [1.317, 1.88, 8.379], [0.708, 3.971, 6.883], [6.131, 10.384, 9.384], [2.764, 2.304, 12.023], [0.189, 0.71, 8.537], [9.818, 6.382, 7.547], [6.141, 7.365, 11.479], [0.458, 9.828, 7.704], [9.933, 0.17, 5.412], [6.451, 1.266, 10.196], [9.016, 1.282, 6.128], [9.242, -0.036, 13.854], [6.062, 6.858, 5.905], [10.493, 0.529, 10.131], [9.345, 1.273, 7.749], [4.539, 5.926, 7.971], [3.69, 7.577, 9.819], [2.402, 7.455, 7.44], [8.072, 8.932, 12.325], [9.585, 5.311, 5.237], [1.128, 10.32, 11.07], [2.982, 5.371, 11.406], [4.741, 8.423, 7.492], [1.957, 0.834, 12.033], [9.522, 9.057, 13.038], [5.104, 2.772, 8.593], [7.425, 8.153, 11.032], [5.697, 9.625, 5.414], [1.774, 3.389, 7.948], [0.333, 5.557, 11.29], [5.662, 4.224, 6.479], [1.522, 3.183, 11.349], [3.788, 7.325, 8.247], [7.186, 9.244, 9.828], [4.942, 3.739, 22.802], [8.442, 8.992, 22.82], [6.692, 1.075, 21.706], [8.442, -0.04, 21.428], [3.205, 6.598, 19.504], [8.47, 1.104, 17.852], [6.693, 7.697, 23.19], [4.943, 2.486, 21.218], [8.446, 7.741, 21.235], [8.372, 6.631, 17.686], [5.004, 1.534, 17.526], [6.69, 4.886, 23.235], [6.688, -0.36, 23.242], [9.497, 1.866, 15.444], [6.588, 1.304, 19.556], [3.202, 5.262, 17.727], [4.936, 7.987, 19.013], [6.656, 5.275, 17.802], [6.658, 6.62, 19.6], [4.942, -0.041, 21.42], [10.201, 5.352, 17.904], [1.37, 2.791, 19.17], [4.941, 8.993, 22.817], [1.441, -0.04, 21.421], [1.442, 3.74, 22.808], [8.475, 2.679, 19.142], [4.944, 7.739, 21.234], [6.547, 0.25, 17.705], [8.44, 3.739, 22.806], [0.409, 3.796, 14.272], [3.192, -0.357, 23.238], [3.239, 9.099, 19.3], [6.952, 9.077, 18.778], [1.23, 4.042, 17.518], [3.193, 6.329, 21.715], [10.188, 2.447, 23.181], [10.254, 1.33, 19.626], [1.299, 1.506, 17.595], [4.935, 2.769, 19.127], [1.556, 7.973, 19.046], [10.195, 7.699, 23.191], [8.448, 7.847, 19.232], [10.145, 3.883, 19.458], [1.509, 6.603, 17.517], [8.442, 5.214, 21.422], [10.191, 1.078, 21.71], [6.98, 5.069, 15.827], [10.193, 6.33, 21.716], [3.194, 4.888, 23.235], [1.553, 9.434, 17.528], [10.098, 9.054, 19.137], [10.243, 6.587, 19.565], [3.198, 1.358, 19.484], [3.193, 2.448, 23.173], [1.437, 2.487, 21.224], [10.193, -0.358, 23.242], [3.192, 1.076, 21.704], [8.441, 2.487, 21.22], [3.138, 3.886, 19.229], [10.192, 4.888, 23.236], [1.443, 5.212, 21.422], [4.953, 6.612, 17.563], [1.442, 7.738, 21.234], [10.349, 0.1, 17.922], [1.442, 8.994, 22.816], [6.692, 6.33, 21.714], [6.691, 2.445, 23.175], [3.22, 0.185, 17.723], [4.953, 4.121, 17.544], [6.748, 3.826, 19.269], [4.943, 5.212, 21.417], [3.192, 7.7, 23.188], [9.501, 9.756, 16.292], [2.42, 9.334, 14.384], [7.862, 7.423, 15.26], [3.696, 8.81, 12.134], [10.009, 7.816, 13.899], [4.26, 6.63, 12.39], [4.885, 9.473, 17.465], [8.798, 3.937, 15.338], [9.689, 2.336, 12.449], [9.951, 5.664, 15.869], [1.699, 2.65, 15.634], [8.6, 3.96, 17.508], [5.123, 3.161, 15.055], [1.328, 5.72, 14.767], [2.863, 4.54, 15.781], [2.918, 6.922, 14.055], [7.485, 3.235, 13.482], [2.98, 0.858, 15.816]]}, "run_times": ["melt and quench of 2 cells with the learned potential PET-MAD, 64 runs (162 atoms): 2,030 to 5,521 s each on 4 vCPUs (AMD EPYC, Intel Xeon).", "r²SCAN relaxation in VASP, 128 runs (162 atoms): 865 to 6,816 s each on 16 vCPUs (AMD EPYC, Intel Xeon).", "HSE06 single point in VASP, 4 runs (162 atoms): 1,138 to 2,024 s each on 16 vCPUs (AMD EPYC, Intel Xeon)."]}